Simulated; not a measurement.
{"formula": "NH4Y(SO4)2·H2O", "space_group": "P2_1/c", "property": "effective masses", "method": {"name": "r²SCAN without spin–orbit coupling or phonons, as the bare bands' conductivity masses, averaged over each edge's carriers at 300 K", "program": "The DFT code and BoltzTraP2 26.3.1"}, "notes": ["A carrier's mass is the harmonic mean over directions.", "The distance to the next band is the least at one k-point, among the states within 0.1 eV of the edge.", "A density-of-states mass gives the effective density of states at 300 K, and can lie under the conductivity mass where a band isn't parabolic.", "Values are capped at 50 mₑ. A heavier mass is only rough, and the interpolation's noise can make it far too light.", "The remaining notes are on the crystal's structure and ground state.", "The gap in r²SCAN is typically 20 to 30% too narrow, by our tests."], "caution": "Some of these results are doubtful; see the notes after them.", "values": {"electron_mass_mₑ": 3.8, "electron_masses_by_direction_mₑ": {"at 12° from c": 2.4, "along b": 5.0, "at 12° from the normal to the bc plane": 5.7}, "electron_density_of_states_mass_mₑ": 4.2, "effective_density_of_conduction_states_at_300_K_per_cm3": 2.1e+20, "conduction_bottom_at": "Γ", "distance_to_the_next_conduction_band_eV": 0.0, "hole_mass_mₑ": 23, "hole_masses_by_direction_mₑ": {"at 19° from the normal to the bc plane": 14, "along b": 22, "at 19° from c": "over 50"}, "hole_density_of_states_mass_mₑ": 15, "effective_density_of_valence_states_at_300_K_per_cm3": 1.5e+21, "valence_top_at": "Γ", "distance_to_the_next_valence_band_eV": 0.0}, "structure": {"cell": {"a": 10.199, "b": 8.357, "c": 10.286, "beta": 119.42}, "sites": [["N", "4e", 0.2076, 0.1684, 0.1769], ["H", "4e", 0.1002, 0.1723, 0.1606], ["H", "4e", 0.232, 0.0578, 0.1519], ["H", "4e", 0.2829, 0.1988, 0.2863], ["H", "4e", 0.2168, 0.2521, 0.1097], ["H", "4e", 0.3117, 0.5238, 0.4689], ["H", "4e", 0.4373, 0.5584, 0.6293], ["Y", "4e", 0.2551, 0.6386, 0.0379], ["S", "4e", 0.0584, 0.6362, 0.1838], ["S", "4e", 0.494, 0.2063, 0.5985], ["O", "4e", 0.074, 0.7423, 0.5863], ["O", "4e", 0.079, 0.7119, 0.3224], ["O", "4e", 0.0948, 0.066, 0.394], ["O", "4e", 0.1744, 0.514, 0.214], ["O", "4e", 0.3335, 0.5851, 0.5578], ["O", "4e", 0.3765, 0.6233, 0.9001], ["O", "4e", 0.4017, 0.0893, 0.6266], ["O", "4e", 0.4033, 0.2093, 0.9577], ["O", "4e", 0.4476, 0.678, 0.2763]], "relaxed_in": "r²SCAN", "starting_structure": "a measured one from the Crystallography Open Database"}, "ground_state": {"method": "r²SCAN", "program": "dft", "energy_above_hull_meV_per_atom": 0, "magnetic_order": "none"}, "notes_on_the_results": {"notes": ["Holes, whose edge lies at Γ: 14.5 mₑ at 19° from the normal to the bc plane, 21.5 along b and 62 at 19° from c, with a harmonic mean of 22.8. Their density-of-states mass, with all bands and valleys, is 15.2 mₑ. At the edge's own wavevector, the next band lies 0.05 eV lower. Among the states within 0.1 eV of the edge, that vertical distance falls to zero."], "on_the_method": {"known_error": "We have no test on bands as narrow as its electrons' and holes', whose masses depend strongly on the functional, and whose real carriers often hop as small polarons."}}, "run_times": {"this_property": ["r²SCAN single point with band energies, 6 runs (76 atoms, 16 k-points): from 12 s (bands at 1 k-point) to 2.1 min (bands at 320 k-points) on 16 vCPUs (AMD EPYC), summing to 7.0 min.", "BoltzTraP2, band interpolation and Boltzmann transport (76 atoms, 23 bands, 444 irreducible k-points): 5 s on 4 vCPUs (AMD EPYC).", "Together these used 1.9 vCPU-hours."]}}